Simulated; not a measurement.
{"formula": "Ba2Mn3Sb2O2", "space_group": "I4/mmm", "property": "surface energy and work function", "of": {"face": "(1 0 3)", "termination": "half a plane of MnO, with BaMn at 0.93 Å beneath it as cut"}, "method": {"name": "r²SCAN on a slab", "program": "dft", "known_error": "In our r²SCAN tests on four faces of Fe and Ni, work functions were 0.25 to 1.0 eV too low, and Fe's mean surface energy matched measurement; other magnets' are untested."}, "notes": ["Those differ slightly, which adds to the error of any difference between the runs, and can by itself fail a check.", "The slab was started in the crystal's magnetic order, and no other was tried at the face.", "The surface stress is rough: in our test on one face of a metal, it went from 0.8 to 1.9 N/m with the mesh and the thickness.", "The moments are sizes, for each element's outermost atoms, however deep those lie. Each is within a sphere whose radius is about 0.4 of its atom's shortest bond, so a change in that bond at the face changes the value by that alone.", "The cut leaves half of one plane on each side, and a face that ends in a whole plane can have very different values.", "The slab is bare and stoichiometric. A learned potential (PET-OMat) chose its cut and starting positions, from which r²SCAN relaxed it, with its middle held. A reconstruction may have been missed, and no other thickness was tried.", "The values leave out spin–orbit coupling.", "The remaining notes are on the crystal's structure and ground state.", "r²SCAN can give a metal moments that are too large, or that the real one lacks, and can choose the wrong order.", "r²SCAN's large moments on Mn made several metals' volumes over 5% too large in our tests."], "caution": "The crystal's structure or ground state is in some doubt; see the notes after the results.", "structure": {"cell": {"a": 4.337, "c": 20.983}, "sites": [["Ba", "4e", 0, 0, 0.4176], ["Mn", "2a", 0, 0, 0], ["Mn", "4d", 0, 0.5, 0.25], ["Sb", "4e", 0, 0, 0.1706], ["O", "4c", 0, 0.5, 0]], "relaxed_in": "r²SCAN", "starting_structure": "a calculated one from the Materials Project", "slab": {"atoms": 54, "thickness_A": 11.0, "surface_cell": {"a": 4.34, "b": 24.68, "gamma": 90.0}}}, "values": {"surface_energy_J_per_m2": 0.7, "work_function_eV": 2.4, "tensile_surface_stress_averaged_over_directions_N_per_m": 0.4, "outer_atoms_move_out_from_slab_middle_A": {"Mn": -0.41, "O": -0.29}, "moment_within_spheres_of_topmost_atoms_μB": {"Mn": 3.98}, "their_moment_within_spheres_in_the_crystal_μB": {"Mn": 4.09}}, "ground_state": {"method": "r²SCAN", "program": "dft", "energy_above_hull_meV_per_atom": 9, "magnetic_order": "antiferromagnetic"}, "notes_on_the_results": {"notes": ["The cut breaks 7.5 Ba–Sb (3.58 Å), 3.7 Ba–O (2.77 Å), 3.7 Mn–Mn (3.07 Å), 3.7 Mn–Sb (2.74 Å) and 1.9 Mn–O (2.16 Å) bonds per nm², for the two new faces together.", "Another cut of this face gives 0.7 J/m², as the mean of its two sides.", "The remaining notes are on the crystal's structure and ground state.", "In its magnetic order, a distortion shifts atoms by up to 0.01 Å, which is averaged out in the structure that is given.", "The ground state's bands, in r²SCAN, touch or overlap only slightly, and that functional can close a real gap."]}, "run_times": {"this_property": ["The learned potential PET-OMat, first guess at the structure, which DFT may not use (18 atoms): 9 s on 4 vCPUs (AMD EPYC).", "The learned potential PET-OMat, screening and relaxations of candidate slabs, 5 runs: from 42 s (at most 117 atoms, 1 face) to 4.2 min (at most 96 atoms, 12 faces) on 16 vCPUs, summing to 7.9 min.", "r²SCAN relaxation in a fixed cell, 4 runs (54 atoms, 18 k-points, spin-polarised, cell with vacuum): from 5.9 min (6 steps) to 7.9 min (7 steps) on 16 vCPUs (AMD EPYC), summing to 28 min.", "r²SCAN single point, 7 runs (spin-polarised): from 44 s (18 atoms, 702 k-points) to 5.2 min (54 atoms, 39 k-points, cell with vacuum) on 16 vCPUs (AMD EPYC), summing to 21 min.", "r²SCAN relaxation in a fixed cell (36 atoms, 45 k-points, spin-polarised, cell with vacuum, 7 steps): 31 min on 16 vCPUs (AMD EPYC).", "r²SCAN single point (36 atoms, 91 k-points, spin-polarised, cell with vacuum): 22 min on 16 vCPUs (AMD EPYC).", "Together these used 30 vCPU-hours.", "These runs were for 5 cuts of its faces together."]}}